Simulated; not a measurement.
{"formula": "Ta2WZn", "space_group": "P4/mmm", "property": "Bader charges", "method": {"name": "r²SCAN, with Bader's analysis of the density", "program": "our DFT code", "known_error": "In our tests on over 100 crystals, our DFT code's and VASP's mean charges of an element differed by 0.01 e in the median, and by about 0.3 e at most, in perchlorates, where our DFT code's match a calculation with all the electrons."}, "notes": ["A Bader charge is not an oxidation state: in a salt it's usually smaller, and in an alloy it also counts how the atoms share the space.", "Our own script averages the atoms' charges, and gives any maximum of the density on a bond between two like atoms of a non-metal or metalloid to those atoms.", "Electrons between the atoms, as in an electride, count as an atom's unless the density has a maximum there.", "The values leave out spin–orbit coupling."], "values": {"mean_charges_e": {"Ta": 0.73, "W": -0.78, "Zn": -0.68}, "mean_basin_volumes_Å3": {"Ta": 15.6, "W": 19.0, "Zn": 15.3}}, "structure": {"cell": {"a": 3.277, "c": 6.102}, "sites": [["Ta", "2g", 0, 0, 0.249], ["W", "1c", 0.5, 0.5, 0], ["Zn", "1d", 0.5, 0.5, 0.5]], "relaxed_in": "r²SCAN", "starting_structure": "a calculated one from the Alexandria database"}, "ground_state": {"method": "r²SCAN", "program": "our DFT code", "energy_above_hull_meV_per_atom": 78, "magnetic_order": "none"}, "notes_on_the_results": {"notes": ["The remaining notes are on the crystal's structure and ground state.", "Spin–orbit coupling takes the ground state's density of states at the Fermi level from 0.29 to 0.35 per eV per atom."]}, "run_times": {"this_property": ["Our DFT code, r²SCAN single point with Bader charges (4 atoms, 3,150 k-points): 58 s on 4 vCPUs (Intel Xeon)."]}}